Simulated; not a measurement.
{"formula": "Sr3Mg2In3", "space_group": "Immm", "property": "optical response and colour of a metal", "method": {"name": "r²SCAN", "program": "dft", "known_error": "In our tests on 21 metals, its reflectance near 633 nm missed the measured one by 4 percentage points in the median, but by 19 to 28 in copper, TiN and AuAl₂, and in an earlier test by 38 in VN."}, "notes": ["The spectrum is that of independent particles, without local fields or spin–orbit coupling. The free electrons' damping isn't calculated, but taken as 0.1 eV. The transitions between bands are smeared by 0.1 eV, and their lifetimes, which would smooth peaks and dips, are left out.", "A reflectance is a flat surface's at normal incidence, and the colour is that of its mirror reflection in daylight. They and ε are means over polarisations. The film is free-standing and has that mean ε, and the sunlight is AM1.5G. The sphere is far smaller than the wavelength, and a value for a range is a mean over photon energy.", "The lowest plasmon is taken as the first energy at which ε₁ rises through zero with an ε₂ under 2, or under 5 if that zero is sharp. The strongest peak of energy loss can lie far higher. Over 8 eV ε₁ often grazes zero, so the plasmon can be many eV wide, and another zero could have counted. Its energy hasn't been tested against measurement."], "structure": {"cell": {"a": 4.856, "b": 5.217, "c": 18.982}, "sites": [["Sr", "2a", 0, 0, 0], ["Sr", "4j", 0.5, 0, 0.3688], ["Mg", "4i", 0, 0, 0.245], ["In", "2c", 0.5, 0.5, 0], ["In", "4j", 0.5, 0, 0.1513]], "relaxed_in": "r²SCAN", "starting_structure": "a calculated one from the Alexandria database"}, "values": {"unscreened_plasma_energy_of_free_electrons_eV": 3.59, "least_unscreened_plasma_energy_over_polarisations_eV": 2.92, "polarisation_of_plasmon_and_onset": "along a", "lowest_plasmon_eV": 10.82, "interband_onset_eV": null, "reflectance_percent": {"450 nm": 58, "550 nm": 61, "633 nm": 62, "650 nm": 61}, "permittivity_at_633_nm": {"ε1": -7.9, "ε2": 18}, "interband_ε2": {"0.5 eV": 49, "0.75 eV": 63, "1 eV": 35, "1.25 eV": 24, "1.5 eV": 24, "2 eV": 17, "3 eV": 9.0, "5 eV": 3.2}, "plasmonic_quality_−ε1/ε2_at_633_nm": 0.44, "colour_CIELAB": {"L*": 82, "a*": 0, "b*": 3, "C*": 3}, "sunlight_absorbed_by_an_opaque_piece_percent": 37, "daylight_through_a_10_nm_film_percent": 29, "width_of_hyperbolic_range_eV": 0.0, "absorption_of_a_small_sphere_in_water_um2_per_um3": {"400 to 700 nm": 20, "700 to 1350 nm": 5.7}, "mean_interband_ε2_from_800_to_2500_nm": 40}, "ground_state": {"method": "r²SCAN", "program": "dft", "energy_above_hull_meV_per_atom": 103, "magnetic_order": "none"}, "notes_on_the_results": {"notes": ["The free electrons' plasma energy is 3.59 eV (4.0 along a, 3.8 along b and 2.9 along c). The plasmon is given for light polarised along a, where the crystal conducts best. With the transitions between bands, the lowest plasmon lies at 10.82 eV, where that polarisation's ε₁ rises through zero and ε₂, with the free electrons' part, is 0.16.", "Up to 8 eV, the mean ε₂ of the transitions between bands has a local peak of 70 at 0.7 eV. For light polarised along a, the ε₂ of the transitions between bands is already over 1 at 0.3 eV, the lowest energy that is looked at, so no onset is given. A clear window, in which it stays under 1 just above the plasmon, is looked for only where the plasmon lies under 5 eV.", "At 633 nm, by axis, ε is −2.1 + 18i along a, −6.9 + 17i along b and −15 + 20i along c. Depending on the polarisation, it reflects 54% along a, 60% along b and 70% along c, a contrast of 16 points.", "The absorption of a small sphere of it in water has no strong, clear peak between 0.5 and 5 eV, but rises to 173 μm² per μm³ by 5 eV. The sphere's plasmon needs ε₁ near −3.5 and a small ε₂.", "From 0.35 eV to 0.72 eV, ε₁ is negative for one polarisation and positive for another. But to count as hyperbolic it has to be larger in size than ε₂ in both, and no such range is 0.05 eV wide. Within that stretch it comes nearest at 0.48 eV, where ε is −38 + 39i along a, −11 + 68i along b and 43 + 64i along c.", "The remaining notes are on the crystal's structure and ground state.", "Another structure of this formula, one from Alexandria in space group Cmcm, lies 72 meV per atom below the crystal."]}, "run_times": {"this_property": ["r²SCAN single point with independent-particle optics (8 atoms, 243 k-points, 126 bands, k·p interpolation between the k-points): 2.2 min on 4 vCPUs (Intel Xeon)."]}}